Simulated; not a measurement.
{"formula": "LaSe", "space_group": "Fm-3m", "property": "relaxed structure and ground state", "method": {"name": "SCAN", "program": "VASP 6.6.1", "in_general": "The crystal is relaxed with density functional theory in VASP, a plane-wave PAW code, using SCAN, a meta-GGA functional, with spin. DFT starts from a learned potential's guess (PET-MAD or PET-OMat) where that lies near the starting structure, and from the starting structure too where the guess goes far. A few collinear magnetic orders are tried wherever a moment survives, and the relaxation keeps the starting symmetry unless such an order lowers it. All this is at 0 K, for perfectly ordered crystals, without zero-point energy, spin–orbit coupling, a Hubbard U or long-range dispersion forces. VASP gives the energies, forces and stresses, and our own optimiser moves the atoms and the cell, with the stress corrected for the finite cutoff."}, "structure": {"cell": {"a": 6.098}, "sites": [["La", "4a", 0, 0, 0], ["Se", "4b", 0.5, 0.5, 0.5]], "relaxed_in": "SCAN", "starting_structure": "a measured one from the Crystallography Open Database", "before_relaxation": {"space_group": "Fm-3m", "cell": {"a": 6.044}, "sites": [["La", "4a", 0, 0, 0], ["Se", "4b", 0.5, 0.5, 0.5]]}}, "values": {"volume_Å3_per_atom": 28.34, "density_g_per_cm3": 6.38, "formation_energy_eV_per_atom": -2.204, "band_gap_eV": 0.0, "magnetic_order": "none"}, "measured": ["Measured at an unlisted temperature: a = 6.044 Å (Inorganic Materials (USSR) 5, 217, 1969; COD 1539378). The relaxed volume is 2.7% larger."], "notes_on_the_results": {"notes": ["Relaxed LaSe: space group Fm-3m, 2 atoms in the primitive cell, 28.34 Å³ per atom, 6.38 g/cm³", "Neighbours: La has 6 Se at 3.05 Å [LaSe₆ octahedron]. Se has 6 La at 3.05 Å.", "Formation energy: −2.204 eV per atom, from double hcp La (space group P6_3/mmc) and trigonal Se (space group P3_121).", "Magnetism: no moments. No lower state came from starting with parallel spins. The first, coarse run had moments, which died in the relaxation.", "Band gap (SCAN): none, so it is a metal. The density of states at the Fermi level, averaged over about 0.1 eV, is 0.62 per eV per atom."]}, "run_times": {"this_calculation": ["VASP, SCAN single point, 3 runs (2 atoms, light settings): from 22 s (5×5×5 k-mesh, spin-polarised) to 48 s (9×9×9 k-mesh, spin-polarised) on 4 vCPUs (AMD EPYC), summing to 97 s.", "The learned potential PET-OMat, finite-difference Hessian to precondition DFT's relaxation, 3 runs (2 atoms): 8 to 11 s each on 4 vCPUs (AMD EPYC), summing to 29 s.", "VASP, SCAN relaxation, 3 runs (2 atoms, 3 steps): from 2.1 min (2,000 k-points) to 3.6 min (1,024 k-points, spin-polarised) on 4 vCPUs (AMD EPYC), summing to 8.8 min.", "VASP, SCAN single point with band energies (2 atoms, 9×9×9 k-mesh, bands at 72 k-points): 70 s on 4 vCPUs (AMD EPYC).", "Together these used 48 vCPU-minutes."]}}